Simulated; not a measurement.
{"formula": "Sc6Rh5Al7", "space_group": "P6_3/mcm", "property": "relaxed structure and formation energy", "method": {"name": "r²SCAN", "program": "dft", "known_error": "On alloys and other crystals with few anions or none in our tests, it missed measured formation enthalpies by 0.05 eV per atom and volumes by 1.5% on average. Its competing phases and elements may have used any of our builds. Put on one zero, their energies agreed within 0.13 meV per atom in nine of ten, but about one magnetic run in fifty ended in another state."}, "notes": ["A learned potential took the relaxation's first steps, and DFT finished it. No distortion of lower symmetry was looked for, except any that an order of spins or orbitals brings, so the crystal may be unstable against one.", "The hull is built from a list of measured and predicted phases of these elements, in the same method. Most of those were relaxed by a learned potential and then loosely by DFT, which in a few left the potential's cell as it was.", "In our tests the cohesive energies of 22 transition metals missed by 0.4 eV per atom on average, and a compound carries its elements' errors in proportion.", "The states at the Fermi level are averaged over about 0.1 eV.", "A label such as Rh1 counts that element's sites, in the structure's order.", "The formation energy is relative to hcp Sc (ferromagnetic in r²SCAN, unlike the real metal; the moments lower that metal by about 40 meV per Sc atom), fcc Rh and fcc Al.", "Our list of phases has no other structure of this formula, so none was compared."], "structure": {"cell": {"a": 9.162, "c": 8.233}, "sites": [["Sc", "12k", 0.326, 0, 0.0583], ["Rh", "4d", "1/3", "2/3", 0], ["Rh", "6g", 0.8237, 0, 0.25], ["Al", "2b", 0, 0, 0], ["Al", "12j", 0.1666, 0.6701, 0.25]], "relaxed_in": "r²SCAN", "before_relaxation": {"source": "a guess, made by putting other elements into another crystal's structure, and relaxing or resizing it with learned potentials", "space_group": "P6_3/mcm", "cell": {"a": 9.144, "c": 8.27}, "sites": [["Sc", "12k", 0.3259, 0, 0.0571], ["Rh", "4d", "1/3", "2/3", 0], ["Rh", "6g", 0.8249, 0, 0.25], ["Al", "2b", 0, 0, 0], ["Al", "12j", 0.1667, 0.6704, 0.25]]}}, "values": {"formation_energy_eV_per_atom": -0.96, "energy_above_hull_meV_per_atom": 0, "cohesive_energy_eV_per_atom": 5.21, "band_gap_eV": 0.0, "states_at_fermi_level_per_eV_per_atom": 0.49, "unenhanced_sommerfeld_coefficient_mJ_per_K2_per_mol_of_atoms": 1.16, "density_g_per_cm3": 5.4, "volume_Å3_per_atom": 16.63, "magnetic_order": "none", "dimensions_of_bonding": 3, "is_polar": false, "nearest_neighbours_Å": {"Rh–Al": 2.54, "Sc–Rh": 2.89}, "neighbours": {"Sc": "5 Rh (1 at 2.89, 2 at 3.03 and 2 at 3.13 Å), 7 Al at 2.97 to 3.15 Å and 4 Sc (2 at 3.14, 1 at 3.16 and 1 at 3.33 Å)", "Rh1": "6 Al at 2.57 Å and 6 Sc at 3.13 Å [icosahedron]", "Rh2": "4 Al (2 at 2.54 and 2 at 2.62 Å), 2 Rh at 2.80 Å and 6 Sc (2 at 2.89 and 4 at 3.03 Å) [icosahedron]", "Al1": "6 Rh at 2.62 Å and 6 Sc at 3.03 Å [icosahedron]", "Al2": "3 Rh (1 at 2.54 and 2 at 2.57 Å), 3 Al (1 at 2.64 and 2 at 2.67 Å) and 6 Sc (2 at 2.97, 2 at 3.06 and 2 at 3.15 Å) [icosahedron]"}, "lowest_mixture_of_other_formulas": [{"formula": "Sc2RhAl3", "space_group": "P6_3/mmc", "share_of_atoms": 0.667, "formation_energy_eV_per_atom": -0.818, "structure_is_from": "OQMD"}, {"formula": "ScRh2Al", "space_group": "Fm-3m", "share_of_atoms": 0.222, "formation_energy_eV_per_atom": -1.161, "structure_is_from": "the Materials Project"}, {"formula": "ScRh", "space_group": "Pm-3m", "share_of_atoms": 0.111, "formation_energy_eV_per_atom": -1.075, "structure_is_from": "the Materials Project"}], "energy_above_that_mixture_meV_per_atom": -37}, "notes_on_the_results": {"notes": ["The relaxed crystal is itself among the listed phases, one built by analogy with a form of Sc₆Ir₅Al₇.", "No lower state came from starting with parallel or opposed spins."]}, "run_times": {"relaxation_and_ground_state": ["The learned potential PET-MAD, first guess at the structure, which DFT may not use (36 atoms): 13 s on 4 vCPUs (AMD EPYC).", "r²SCAN single point (36 atoms, 3×3×3 k-mesh, spin-polarised): 44 s on 4 vCPUs (Intel Xeon).", "r²SCAN single point, 11 runs: from 10 s (36 atoms, 80 k-points, spin-polarised, light settings) to 86 s (72 atoms, 40 k-points, spin-polarised, light settings) on 16 vCPUs, summing to 5.7 min.", "r²SCAN relaxation (36 atoms, 80 k-points, 4 steps): 20 s on 16 vCPUs (Intel Xeon).", "r²SCAN single point with band energies (36 atoms, 5×5×5 k-mesh, bands at 60 k-points): 37 s on 16 vCPUs (Intel Xeon).", "Together these used 1.8 vCPU-hours."]}}